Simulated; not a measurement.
{"material": "amorphous Hf₀.₆Si₀.₄O₂ on GaN", "family": "amorphous insulators on GaN and silicon carbide", "design": {"channel": "GaN", "host": "Hf", "guest": "Si", "share": 0.4, "nitrogen": 0}, "what": "one cell of amorphous Hf₀.₆Si₀.₄O₂", "formula": "Hf21O70Si14", "method": "Quenched from the melt with the learned potential PET-MAD, which also gave the vibrations, and relaxed with its cell in r²SCAN (our DFT code). The gap with vibrations is from one snapshot, so its difference from the gap at rest is noisy. A gap is at Γ. It passes over one filled level for every 20 anions, and up to as many empty ones that are spread over fewer than ten atoms. The optical permittivity is from r²SCAN in VASP.", "check_against_measurements": {"summary": "Barriers for holes were compared with 18 photoemission values from three groups, mostly of simple oxides on GaN. A change of insulator within one group's values was 0.63 eV off, against 1.03 eV for predicting no change, but among the metal oxides alone it was hardly better than predicting no change. Barriers for electrons failed the same check (1.6 eV off, no better than no change), and oxynitrides, the interface's own dipole and the other properties are unchecked.", "properties": {"barrier for holes": {"bar": "missed, with an error in a change of 0.63 eV, where 0.5 was allowed and predicting no change gives 1.03", "least_change_taken_as_resolved": "0.65 eV"}}, "failed": {"barrier for electrons": "an error in a change of 1.63 eV, against a bar of 0.50 and 1.60 for predicting no change"}}, "known_limit": "Against 12 measured cases on GaN and SiC, ten of this method's conduction edges were within about 0.8 eV, as often high as low. MgO's was about 3 eV too low, and that of an oxide of Al and Ti 1.5 eV too high. So a change in the barrier for electrons between insulators was no better than predicting none.", "caveats": ["By our own rule, a cell is partly crystallised if its cations' strongest Bragg peak is over half a perfect crystal's. Glassy ones have 0.15 to 0.4 of it, and some lie between.", "The hybrid's gaps of these glasses can miss those of real films by about 2 eV either way. Silica's is 9.9 eV against a measured 8.9 (Afanas'ev and Stesmans, 2000), and MgO's barriers on GaN are 2.3 eV for holes and 0.1 for electrons, against a measured 1.2 and 2.8 (Supardan and colleagues, 2019)."], "quench_ps": 14.1, "partly_crystallised": false, "density_g_cm3": 5.302, "optical_permittivity_zz": 2.909, "gap_ev": {"r2scan": 4.88, "hse06": 5.983, "dielectric_dependent_pbe0": 7.649, "dielectric_dependent_pbe0_with_vibrations": 7.41}, "cations": {"Hf": {"anions_around": 5.667, "median_bond_angstrom": 2.054}, "Si": {"anions_around": 4.0, "median_bond_angstrom": 1.629}}, "largest_force_left_ev_angstrom": 0.055, "structure_from_learned_potential": {"lattice_angstrom": [[11.782, 0.0, 0.0], [0.0, 11.782, 0.0], [0.0, 0.0, 11.782]], "sites_fractional": [["Hf", 0.0892, 0.1335, 0.9145], ["O", 0.7428, 0.5607, 0.6824], ["O", 0.3734, 0.1646, 0.093], ["Hf", 0.0657, 0.2871, 0.6131], ["O", 0.4061, 0.0445, 0.618], ["O", 0.551, 0.8698, 0.0095], ["O", 0.3818, 0.7018, 0.4472], ["O", 0.2784, 0.1491, 0.8862], ["O", 0.809, 0.0275, 0.7253], ["O", 0.7336, 0.9185, 0.5687], ["O", 0.473, 0.2536, 0.9041], ["O", 0.3583, 0.2613, 0.6876], ["O", 0.3106, 0.8791, 0.8755], ["O", 0.1673, 0.2934, 0.4679], ["Si", 0.0267, 0.4011, 0.8213], ["Hf", 0.0958, 0.1305, 0.3852], ["Si", 0.3578, 0.2284, 0.9709], ["O", 0.2967, 0.4748, 0.4187], ["Hf", 0.8414, 0.2647, 0.4587], ["Si", 0.7367, 0.1697, 0.0383], ["O", 0.1975, 0.9471, 0.7014], ["Hf", 0.1384, 0.3394, 0.0961], ["Hf", 0.3818, 0.8552, 0.0207], ["O", 0.743, 0.1265, 0.4127], ["O", 0.7851, 0.3288, 0.2587], ["O", 0.5554, 0.2303, 0.5571], ["O", 0.7884, 0.2148, 0.6098], ["Si", 0.5124, 0.3048, 0.4535], ["O", 0.6444, 0.2017, 0.1454], ["O", 0.0816, 0.5589, 0.3563], ["O", 0.7543, 0.8235, 0.0343], ["O", 0.6552, 0.9514, 0.2001], ["Hf", 0.2802, 0.1139, 0.7056], ["Hf", 0.6637, 0.6948, 0.9717], ["O", 0.314, 0.9095, 0.4102], ["Si", 0.6083, 0.564, 0.7245], ["O", 0.3166, 0.9556, 0.1371], ["O", 0.4464, 0.0741, 0.279], ["O", 0.2222, 0.3567, 0.2595], ["Si", 0.2673, 0.3421, 0.3888], ["Hf", 0.8696, 0.6364, 0.7675], ["O", 0.9579, 0.2147, 0.3109], ["Hf", 0.155, 0.5997, 0.7483], ["Hf", 0.6168, 0.0711, 0.3081], ["Si", 0.5416, 0.5496, 0.2066], ["Si", 0.9009, 0.2718, 0.199], ["O", 0.9285, 0.1319, 0.8906], ["Hf", 0.3761, 0.0548, 0.4545], ["O", 0.1299, 0.7587, 0.8006], ["O", 0.9624, 0.9033, 0.6112], ["Si", 0.6509, 0.3151, 0.2261], ["Si", 0.6692, 0.9241, 0.0658], ["Hf", 0.3987, 0.5664, 0.5338], ["Hf", 0.5162, 0.274, 0.7411], ["O", 0.9581, 0.3952, 0.5156], ["O", 0.5789, 0.2653, 0.3346], ["O", 0.208, 0.0835, 0.5275], ["O", 0.5957, 0.5848, 0.328], ["O", 0.242, 0.7253, 0.285], ["O", 0.3801, 0.2626, 0.4201], ["O", 0.5538, 0.0231, 0.4554], ["O", 0.5788, 0.6472, 0.8285], ["O", 0.2838, 0.5861, 0.6445], ["O", 0.9984, 0.5341, 0.844], ["O", 0.9329, 0.3237, 0.7523], ["O", 0.0027, 0.6199, 0.6403], ["O", 0.4034, 0.5358, 0.1987], ["O", 0.5925, 0.4226, 0.1738], ["Si", 0.1818, 0.883, 0.8244], ["O", 0.8272, 0.795, 0.7442], ["O", 0.3027, 0.3519, 0.0105], ["O", 0.7296, 0.3951, 0.4654], ["O", 0.0773, 0.3334, 0.9284], ["O", 0.1685, 0.7712, 0.4967], ["O", 0.7947, 0.6161, 0.9153], ["O", 0.9809, 0.3681, 0.1499], ["O", 0.5883, 0.6244, 0.1018], ["O", 0.3599, 0.6964, 0.0368], ["O", 0.5566, 0.6099, 0.6008], ["O", 0.6315, 0.1492, 0.742], ["O", 0.1842, 0.5232, 0.1109], ["O", 0.2507, 0.5517, 0.8757], ["O", 0.2417, 0.1163, 0.2894], ["Hf", 0.9759, 0.5598, 0.4842], ["Hf", 0.1109, 0.9213, 0.5472], ["O", 0.9854, 0.1713, 0.5198], ["O", 0.1168, 0.1761, 0.7331], ["O", 0.1216, 0.4184, 0.7171], ["O", 0.1094, 0.9666, 0.9044], ["Hf", 0.2257, 0.5599, 0.2738], ["O", 0.8548, 0.1776, 0.111], ["Hf", 0.6765, 0.5479, 0.4726], ["Hf", 0.8115, 0.1879, 0.7879], ["Si", 0.3358, 0.0786, 0.1936], ["Hf", 0.3229, 0.5352, 0.0183], ["O", 0.5623, 0.4361, 0.7414], ["O", 0.5086, 0.4372, 0.479], ["O", 0.8262, 0.6165, 0.4479], ["O", 0.7335, 0.251, 0.9308], ["Hf", 0.6747, 0.0802, 0.5833], ["O", 0.0578, 0.9753, 0.396], ["O", 0.1261, 0.1765, 0.0766], ["Si", 0.8345, 0.9067, 0.6624], ["Si", 0.2745, 0.7788, 0.407], ["O", 0.702, 0.0424, 0.0038]]}, "structure_after_r2scan": {"lattice_angstrom": [[11.876, 0.072, -0.035], [0.072, 11.911, -0.296], [-0.035, -0.296, 11.658]], "sites_fractional": [["Hf", 0.1012, 0.1408, 0.911], ["O", 0.7341, 0.5643, 0.6758], ["O", 0.3759, 0.1739, 0.0933], ["Hf", 0.0683, 0.2888, 0.6149], ["O", 0.4117, 0.046, 0.6078], ["O", 0.5569, 0.8605, 0.0054], ["O", 0.3491, 0.6779, 0.4202], ["O", 0.2888, 0.1526, 0.8826], ["O", 0.8336, 0.0213, 0.768], ["O", 0.7304, 0.9349, 0.5947], ["O", 0.4784, 0.2615, 0.9088], ["O", 0.3648, 0.2617, 0.6921], ["O", 0.3127, 0.8725, 0.8666], ["O", 0.1677, 0.2892, 0.4673], ["Si", 0.028, 0.4101, 0.8231], ["Hf", 0.0956, 0.1297, 0.379], ["Si", 0.3626, 0.2362, 0.9721], ["O", 0.296, 0.4662, 0.4261], ["Hf", 0.8408, 0.2556, 0.4654], ["Si", 0.7371, 0.1581, 0.0396], ["O", 0.1998, 0.9542, 0.6984], ["Hf", 0.1354, 0.3497, 0.0996], ["Hf", 0.3878, 0.8505, 0.0105], ["O", 0.7391, 0.126, 0.4081], ["O", 0.7801, 0.3278, 0.2565], ["O", 0.5538, 0.2352, 0.5573], ["O", 0.793, 0.1978, 0.6135], ["Si", 0.5077, 0.3046, 0.4539], ["O", 0.6428, 0.1933, 0.1453], ["O", 0.0902, 0.5559, 0.3694], ["O", 0.7585, 0.8125, 0.0355], ["O", 0.6583, 0.9475, 0.1972], ["Hf", 0.2876, 0.1163, 0.6996], ["Hf", 0.6621, 0.6856, 0.9793], ["O", 0.3329, 0.8986, 0.3917], ["Si", 0.6019, 0.569, 0.7251], ["O", 0.3214, 0.9623, 0.1189], ["O", 0.4466, 0.0751, 0.2703], ["O", 0.2216, 0.3517, 0.2591], ["Si", 0.2653, 0.3375, 0.3884], ["Hf", 0.8649, 0.6357, 0.7656], ["O", 0.9541, 0.2134, 0.3133], ["Hf", 0.1529, 0.6048, 0.7494], ["Hf", 0.6157, 0.0729, 0.2998], ["Si", 0.5407, 0.5434, 0.2105], ["Si", 0.8971, 0.268, 0.2011], ["O", 0.9433, 0.1612, 0.9005], ["Hf", 0.375, 0.0493, 0.4415], ["O", 0.1284, 0.7671, 0.7909], ["O", 0.9551, 0.9055, 0.6122], ["Si", 0.6471, 0.3111, 0.2258], ["Si", 0.6745, 0.9158, 0.062], ["Hf", 0.3941, 0.5689, 0.5312], ["Hf", 0.5203, 0.2796, 0.7454], ["O", 0.9569, 0.3882, 0.5158], ["O", 0.5765, 0.2654, 0.3344], ["O", 0.212, 0.0813, 0.5204], ["O", 0.5912, 0.5751, 0.337], ["O", 0.2149, 0.7322, 0.2728], ["O", 0.3787, 0.2597, 0.4184], ["O", 0.5526, 0.0236, 0.4443], ["O", 0.5738, 0.6538, 0.8324], ["O", 0.2839, 0.5911, 0.6469], ["O", 0.9963, 0.5427, 0.8443], ["O", 0.9376, 0.3283, 0.7517], ["O", 0.9982, 0.6151, 0.6391], ["O", 0.4029, 0.5382, 0.201], ["O", 0.5852, 0.414, 0.1736], ["Si", 0.1844, 0.8882, 0.8181], ["O", 0.8279, 0.793, 0.7455], ["O", 0.3039, 0.3586, 0.0104], ["O", 0.7287, 0.3849, 0.4753], ["O", 0.0826, 0.3499, 0.9303], ["O", 0.1703, 0.7934, 0.4946], ["O", 0.7869, 0.606, 0.9087], ["O", 0.9769, 0.361, 0.1547], ["O", 0.5925, 0.615, 0.1095], ["O", 0.3666, 0.697, 0.0396], ["O", 0.5471, 0.614, 0.6036], ["O", 0.6319, 0.1506, 0.7394], ["O", 0.1855, 0.5266, 0.123], ["O", 0.2388, 0.5617, 0.8835], ["O", 0.2436, 0.1117, 0.2853], ["Hf", 0.9718, 0.5489, 0.4829], ["Hf", 0.0999, 0.9351, 0.5482], ["O", 0.9908, 0.1674, 0.521], ["O", 0.1255, 0.1807, 0.7301], ["O", 0.1226, 0.4235, 0.718], ["O", 0.1147, 0.9748, 0.9019], ["Hf", 0.2337, 0.5677, 0.2879], ["O", 0.8533, 0.1679, 0.1146], ["Hf", 0.6766, 0.5377, 0.4811], ["Hf", 0.8201, 0.1846, 0.7928], ["Si", 0.3372, 0.0835, 0.1839], ["Hf", 0.3169, 0.5387, 0.0237], ["O", 0.5621, 0.4418, 0.7433], ["O", 0.5056, 0.4358, 0.4844], ["O", 0.822, 0.6013, 0.4451], ["O", 0.7312, 0.2385, 0.9354], ["Hf", 0.6605, 0.0847, 0.577], ["O", 0.0579, 0.9776, 0.3899], ["O", 0.1383, 0.1874, 0.0737], ["Si", 0.836, 0.912, 0.6811], ["Si", 0.2631, 0.7845, 0.3931], ["O", 0.7068, 0.0304, 0.0016]]}, "run_times": ["r²SCAN and HSE06 on the channel's crystal in our DFT code (4 atoms): 11 s on 16 vCPUs (Intel Xeon).", "melt, quench and vibrations of the glass with PET-MAD, 6 runs (105 atoms): 1,187 to 1,259 s each on 4 vCPUs (Intel Xeon).", "r²SCAN relaxation of the glass in our DFT code, 6 runs (105 atoms): 178 to 429 s each on 16 vCPUs (AMD EPYC, Intel Xeon).", "levels of the glass in our DFT code, once with HSE06 and twice with dielectric-dependent PBE0, 6 runs (105 atoms): 356 to 573 s each on 16 vCPUs (AMD EPYC, Intel Xeon).", "melt and quench of the insulator on the channel with PET-MAD, 10 runs (288 atoms): 1,500 to 2,247 s each on 16 vCPUs (AMD EPYC).", "r²SCAN relaxation of the stack in our DFT code, 10 runs (378 atoms): 423 to 1,807 s each on 16 vCPUs (AMD EPYC, Intel Xeon)."]}